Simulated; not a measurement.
{"formula": "FeNb2S4", "space_group": "P-3m1", "property": "magnetic moments under pressure", "method": {"name": "r²SCAN+rVV10, from cells of slightly less and more volume with the shape and atoms relaxed, at 0 K", "program": "dft", "known_error": "In our tests of r²SCAN on three strongly magnetic metals, the net moment's fall with pressure was within 12% of the measured one in two of them, but three times too small in YFe₂, and in 29 crystals whose d ln m/d ln V was 1 or more, another meta-GGA found no magnetic order in half, and typically differed by a factor of two in the rest."}, "notes": ["Its molecules, chains or layers are only weakly bound to one another, so the modulus, and any slope per GPa, is rough.", "The remaining notes are on the crystal's structure and ground state.", "Without a U, r²SCAN+rVV10 can turn an insulating sulfide or selenide with moments into a metal, as r²SCAN did GaV₄S₈ in our tests, though most such metals had no gap in HSE06 either.", "r²SCAN+rVV10 can give a metal moments that are too large, or that the real one lacks, and can choose the wrong order.", "r²SCAN puts the magnetic metals Cr, Fe and Co too low in energy beside many of their compounds, so this crystal's energy above the hull may be too high."], "caution": "The crystal's structure or ground state is in some doubt; see the notes after the results.", "values": {"log_moment_slope_with_log_volume": 0.07, "hydrostatic_bulk_modulus_GPa": 65.3}, "structure": {"cell": {"a": 3.334, "c": 12.242}, "sites": [["Fe", "1a", 0, 0, 0], ["Nb", "2c", 0, 0, 0.2561], ["S", "2d", "1/3", "2/3", 0.1237], ["S", "2d", "1/3", "2/3", 0.3818]], "relaxed_in": "r²SCAN+rVV10", "starting_structure": "a calculated one from the Alexandria database"}, "ground_state": {"method": "r²SCAN+rVV10", "program": "dft", "energy_above_hull_meV_per_atom": 80, "magnetic_order": "antiferromagnetic"}, "notes_on_the_results": {"notes": ["With 2% less and more volume (steps of 0.02 in ln V), and the shape and atoms relaxed, in the same magnetic order, the pressure changes by +1.49 and −1.12 GPa, which is a bulk modulus of 65.3 GPa. Each 1% of volume changes a by 0.19% and c by 0.61%.", "The integral of the spin density's size, which is 0.53 μB per atom, changes by −0.20% when squeezed and by +0.09% when stretched, so d ln m/d ln V is 0.07.", "The remaining notes are on the crystal's structure and ground state.", "Learned potentials relaxed some other structures of this formula and put them higher, and DFT didn't calculate them, so one may still be lower."]}, "run_times": {"this_property": ["r²SCAN+rVV10 relaxation in a fixed cell, 7 runs (14 atoms, 450 k-points, spin-polarised): from 34 s (3 steps) to 64 s (4 steps) on 16 vCPUs (Intel Xeon), summing to 5.4 min."]}}